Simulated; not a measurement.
{"formula": "V3CrIr4", "space_group": "Cmmm", "property": "magnetocrystalline anisotropy and orbital moments", "method": {"name": "r²SCAN with spin–orbit coupling, in the projected form, by second variation, summed by tetrahedra", "program": "dft", "known_error": "On 20 ferromagnetic metals in our tests, given their measured structures and orders, it had the measured easy direction for 16 and the anisotropy constant within a factor of two for 10, but another order can reverse its sign. r²SCAN has no unique form for spins that can tilt. On 60 random magnets with small cells, in the DFT code but with smearing, older PAW data and coarser k-meshes, the spin–orbit part in its multicollinear form, which we trust less, differed from the projected form's by a median of 21%, and had the other sign for 6. In the projected form, second variation came within 10% of self-consistent runs for 56 of the 58 of those that had both."}, "notes": ["With so heavy an element, second variation can be a third off a self-consistent result.", "The anisotropy is for 0 K, and includes the dipolar energy. We haven't tested the orbital moments against measurements.", "The remaining notes are on the crystal's structure and ground state.", "r²SCAN puts the magnetic metals Cr, Fe and Co too low in energy beside many of their compounds, so one that has been made can seem unstable, most of all where that element is among its competing phases.", "r²SCAN can give a metal moments that are too large, or that the real one lacks, and can choose the wrong order."], "values": {"anisotropy_constant_MJ_per_m3": 0.65, "anisotropy_energy_meV_per_magnetic_atom": 0.11, "easy_axis": "b", "hard_axis": "c", "direction_is_clear_of_the_k_point_error": true, "orbital_moments_μB": {"spins along b": {"V1": 0.008, "V2": -0.001, "Cr": 0.035, "Ir2": 0.018}, "spins along a": {"V1": 0.038, "V2": 0.033, "Cr": 0.02, "Ir2": 0.006}}}, "structure": {"cell": {"a": 7.184, "b": 7.777, "c": 3.918}, "sites": [["V", "2a", 0, 0, 0], ["V", "4j", 0, 0.2755, 0.5], ["Cr", "2b", 0.5, 0, 0], ["Ir", "4e", 0.25, 0.25, 0], ["Ir", "4h", 0.2309, 0, 0.5]], "relaxed_in": "r²SCAN", "starting_structure": "a calculated one, made by putting other elements into a structure from the Materials Project or the Crystallography Open Database and relaxing it with the learned potential PET-OMat"}, "ground_state": {"method": "r²SCAN", "program": "dft", "energy_above_hull_meV_per_atom": 24, "magnetic_order": "ferrimagnetic"}, "notes_on_the_results": {"notes": ["In the calculated order, spins are opposed in all of the Cr–V2 pairs at 2.62 Å and in none of the V1–V2 pairs at 2.90 Å. An element's sites are numbered as they come in the structure. The real crystal's pattern can be another.", "Spin–orbit coupling is added to the collinear state by second variation. In r²SCAN the spin moments within atomic spheres are V1 0.53, V2 0.91, Cr −2.24, Ir2 −0.04 μB. The magnetic atoms are taken to be those of V1, V2 and Cr.", "The easiest direction is b. Spins along a cost 0.111 meV per magnetic atom more, and along c, the hardest, 0.294. The barrier between the first two is K = 0.65 MJ/m³, to within about 0.08 from the k-points and how they are summed.", "In meV per magnetic atom, the energy along a less that along b is made of +0.095 from spin–orbit coupling in second variation with smearing, +0.021 from removing the smearing and −0.005 from the dipolar fields between the atoms (without a sample's shape). Half the change in each element's spin–orbit energy is V +0.025, Cr −0.039, Ir +0.030. That splits what two elements cause together equally between them, and would add up to the first part if second order were exact. Here the shares add up to +0.016, which is far from it, so they are at best a rough guide to which element causes the anisotropy.", "Orbital moments are means over a site's atoms, projected on orthogonalised (Löwdin) atomic orbitals, in second variation, and positive where parallel to the atom's spin.", "The dipolar part is summed over the spin density of the run without spin–orbit coupling. It leaves out each atom's field on itself, taking an atom to be all the points that lie nearest to it.", "In its projected form, r²SCAN sees the spin density only along the direction that is being tested, so a tilt of the spins away from that direction has no exchange field.", "The finest k-mesh has 11,664 points. The directions' energies are summed on it by tetrahedra, which have no smearing but converge more slowly with the k-mesh. The density, the spin and orbital moments and the elements' shares have a Gaussian smearing of 0.1 eV. The PAW data and the cutoff, of 627 eV, are the defaults of the DFT code."]}, "run_times": {"this_property": ["r²SCAN single point (8 atoms, 432 k-points, spin-polarised): 40 s on 4 vCPUs (Intel Xeon).", "NumPy and SciPy, dipolar sum over the spin density: 4 s on 4 vCPUs (Intel Xeon).", "r²SCAN single point with force-theorem magnetic anisotropy, continued from the converged state, 2 runs (8 atoms, 432 k-points, spin-polarised): 6.6 min (3,456-point k-mesh for the non-self-consistent bands) and 20 min (11,664-point k-mesh for the non-self-consistent bands) on 4 vCPUs (Intel Xeon).", "Together these used 1.8 vCPU-hours."]}}